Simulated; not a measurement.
{"formula": "MgHgS2", "space_group": "Cm", "property": "refractive index and optical absorption", "method": {"name": "r²SCAN by independent particles, moved to HSE06's gap, without excitons, local fields, phonons or spin–orbit coupling", "program": "dft", "known_error": "In our tests on 54 crystals with direct gaps over 1.2 eV, it missed the refractive index measured below the gap by 3% on average, while Abbe numbers were about a quarter too high, and absorption near the edge was often only half the measured."}, "notes": ["If p, d or f levels of Hg form a band edge, spin–orbit coupling mixes them, which can shrink the spread between polarisations.", "The onsets share the error of HSE06's gap. In our tests on 150 semiconductors to which it gave 1 to 4 eV, HSE06 missed the measured gap by 0.3 eV on average, and was up to about 1 eV too narrow in ionic ones.", "The remaining notes are on the crystal's structure and ground state.", "The gap in r²SCAN is typically 20 to 30% too narrow, by our tests."], "caution": "The crystal's structure or ground state is in some doubt; see the notes after the results.", "values": {"refractive_index_at_long_wavelengths": 2.47, "electronic_permittivity": 6.09, "refractive_index_at_589_nm": 2.65, "refractive_index_at_589_nm_by_polarisation": {"along b": 2.31, "at 31° from a": 2.45, "at 55° from c": 3.12}, "birefringence_at_long_wavelengths": 0.64, "birefringence_at_589_nm": 0.815, "abbe_number": null, "onset_of_direct_absorption_at_1_per_μm_eV": 2.6, "onset_above_band_gap_eV": 0.1, "onset_of_direct_absorption_at_10_per_μm_eV": 3.42, "direct_absorption_at_589_nm_per_μm": 0, "efficiency_of_an_ideal_solar_cell_0.5_μm_thick_by_direct_absorption_percent": 9.8}, "structure": {"cell": {"a": 7.127, "b": 3.798, "c": 7.155, "beta": 113.73}, "sites": [["Mg", "2a", 0, 0, 0], ["Hg", "2a", 0.023, 0, 0.5017], ["S", "2a", 0.3737, 0, 0.736], ["S", "2a", 0.7532, 0, 0.1685]], "relaxed_in": "r²SCAN", "starting_structure": "a calculated one from the Alexandria database"}, "ground_state": {"method": "r²SCAN", "program": "dft", "energy_above_hull_meV_per_atom": 61, "magnetic_order": "none"}, "notes_on_the_results": {"notes": ["Every transition is moved up by 0.52 eV, which makes the least direct gap 2.54 eV, as in HSE06. The band gap in HSE06 is 2.50 eV, and without phonons nothing is absorbed between the two.", "The transition across r²SCAN's least direct gap, at Γ, is allowed: its Kane energy 2|p|²/m is 2.07 eV, as a mean over polarisations.", "Some polarisation reaches 1 per μm at 2.54 eV, and at 2.90 eV all of them do, a spread of 0.36 eV. The first polarisation lies at 7° from c and the last along b, 90° apart.", "Up to 10 eV, the mean ε₂, smoothed by 0.1 eV, has peaks of 8.0 at 4.8 eV, 7.0 at 6.7 eV and 7.2 at 7.5 eV.", "The mean index rises by 0.2099 from 656 to 486 nm, for an Abbe number of 7.9, which doesn't count, since the crystal absorbs at or near those wavelengths.", "Sunlight (AM1.5G) offers 6.2 mA/cm² above the band gap of 2.50 eV, of which a film 500 nm thick on a mirror, with no reflection at its front, absorbs 4.8. With only the radiative loss of a perfect absorber with that gap, a film's efficiency would be 9.8%.", "The remaining notes are on the crystal's structure and ground state.", "Another structure of this formula, one from Alexandria in space group Pna2_1, lies 26 meV per atom below the crystal."]}, "run_times": {"this_property": ["HSE06 single point with band energies (4 atoms, 108 k-points, bands at 3 k-points): 12 s on 16 vCPUs (Intel Xeon).", "r²SCAN single point with independent-particle optics (4 atoms, 192 k-points, 39 bands, k·p interpolation between the k-points): 37 s on 4 vCPUs (Intel Xeon).", "r²SCAN single point with independent-particle optics (4 atoms, 192 k-points, 1 k-point for the optics, 8 empty bands): 16 s on 4 vCPUs (Intel Xeon).", "Together these used 6.7 vCPU-minutes."]}}